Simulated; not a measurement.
{"material": "amorphous Si₁₇Te₆₇Se₁₆", "family": "selector and phase-change alloys", "design": {"base": "Te", "second": "Se", "second_percent": 16, "third": "Si", "third_percent": 17, "fourth": null, "fourth_percent": 0}, "nominal_atomic_percent": {"Se": 16.0, "Si": 17.0, "Te": 67.0}, "method": "One cell of this glass, which learned potentials quenched from the melt and DFT then relaxed. One cell's values scatter about the glass's. The melts were cooled under a load, which was chosen to bring six trial glasses near their measured densities. So fast a quench leaves more disorder than a real glass has, and the composition may really crystallise or unmix. VASP then calculated the cells in r²SCAN+rVV10 at one k-point, without spin. A cell counts as relaxed if no force is over 0.15 eV/Å. A learned potential proposes how the ions follow a strain or a field, and directions in which it slides are pinned. That can leave one cell's modulus a fifth too high. The moduli are Voigt's averages, an upper bound. Neighbours are counted within 0.4 Å of the sum of their covalent radii but not across four-membered rings, and their means are over the atoms. The mean bond length averages each kind of bond's median. The formation energy is from the elements' crystals and molecules, whose runs had their own cutoff and k-meshes, with no correction. The electrons' responses are plain r²SCAN's. The spectrum is of independent electrons on a finer mesh, with the empty bands raised by HSE06's shift. Tauc's line is fitted where α is 100,000 to 400,000 per cm. The index is at 1550 nm, from that spectrum alone. The index leaves out the defects' absorption, below the Tauc gap or under 0.25 eV in r²SCAN. A nearly gapless cell's index can be a fifth from the others'.", "check_against_measurements": {"summary": "Against measurements on chalcogenide films and glasses, this method's mean error, and its root-mean-square error in a change, were: density 3% low and 4% (32 cases, and 1 with no value); Young's modulus 14% low and 20% (32 cases); index 7% high and 11% (18 cases); dielectric constant κ 4% high and 24% (8 cases, and 2 with no value); Tauc gap 22% low and 29% (27 cases). Over amorphous materials of all sorts, they were 1% high and 2% for 50 bond lengths, and 1% high and 13% for 53 coordination numbers. Between like materials the Tauc gap did no better than predicting no change. There were too few cases to judge dielectric constant κ. No formation energy or thermal conductivity was compared.", "properties": {"density": {"bar": "met", "least_change_taken_as_resolved": "10%"}, "Young's modulus": {"bar": "missed, with an error in a change of 20%, against a bar of 13% and 44% for predicting no change", "least_change_taken_as_resolved": "22%"}, "refractive index": {"bar": "missed, with an error in a change of 11%, against a bar of 3.5% and 22% for predicting no change", "least_change_taken_as_resolved": "13%"}, "mean bond length": {"bar": "missed, with an error in a change of 2.7% among films, against a bar of 2% and 22% for predicting no change", "least_change_taken_as_resolved": "4%"}, "mean coordination number": {"bar": "missed, with an error in a change of 13% (15% among films), against a bar of 10% and 69% for predicting no change", "least_change_taken_as_resolved": "17%"}}, "failed": {"Tauc gap, between like materials": "an error in a change of 29%, against a bar of 9% and 24% for predicting no change"}}, "atoms_in_the_cell": {"Se": 16, "Si": 17, "Te": 67}, "density_g_per_cm3": 4.855, "youngs_modulus_gpa": 16.694, "mean_coordination": 2.46, "mean_bond_length_angstrom": 2.605, "formation_energy_ev_per_atom": -0.036, "refractive_index": 3.762, "tauc_gap_ev": 0.608, "bulk_modulus_gpa": 13.514, "shear_modulus_gpa": 6.45, "hse06_gap_between_levels_at_gamma_ev": 0.896, "failures": ["It gave no response to a field. The electrons didn't reach self-consistency."], "structure_from_the_learned_potential": {"cubic_cell_side_angstrom": 15.107, "positions_angstrom": {"Se": [[10.236, 2.126, 4.104], [10.723, 12.445, 14.341], [7.014, 14.633, 8.67], [4.253, 14.519, 14.517], [7.051, 14.593, 12.251], [8.902, 14.976, 1.374], [6.495, 8.458, 6.982], [4.264, 13.138, 3.244], [3.838, 9.096, 4.268], [7.441, 3.491, 10.255], [3.955, 13.908, 10.77], [7.414, 8.066, 3.385], [9.897, 7.942, 5.956], [3.388, 9.261, 7.953], [5.845, 12.056, 6.13], [10.643, 5.74, 3.071]], "Si": [[5.095, 14.014, 5.223], [2.05, 13.712, 3.129], [4.853, 0.131, 12.431], [7.752, 5.38, 11.517], [7.749, 7.291, 5.512], [7.633, 12.958, 7.259], [2.836, 7.384, 9.209], [3.111, 1.101, 0.433], [10.731, 0.94, 2.221], [10.318, 13.15, 1.353], [11.607, 3.674, 3.08], [6.19, 13.472, 10.439], [10.307, 5.76, 5.338], [4.37, 8.063, 6.246], [5.176, 7.713, 3.033], [9.687, 3.237, 9.94], [11.912, 0.831, 8.66]], "Te": [[5.306, 5.016, 0.404], [5.046, 8.304, 0.594], [12.292, 14.074, 2.636], [7.413, 10.532, 13.699], [9.038, 4.629, 13.592], [3.64, 5.676, 6.254], [12.997, 8.812, 5.75], [12.731, 13.969, 13.608], [11.36, 12.548, 6.799], [10.951, 13.935, 9.81], [10.106, 8.756, 15.07], [12.745, 8.654, 1.733], [4.156, 2.034, 7.626], [7.864, 6.559, 0.15], [0.771, 12.014, 6.055], [8.742, 11.105, 8.551], [2.391, 5.966, 12.616], [11.334, 7.578, 12.894], [13.561, 0.26, 6.835], [4.289, 2.522, 11.993], [14.869, 7.585, 3.255], [14.095, 7.42, 10.196], [3.379, 10.657, 0.587], [0.15, 14.398, 9.821], [7.026, 11.874, 0.984], [14.829, 5.216, 12.323], [4.484, 1.746, 2.426], [6.368, 10.971, 10.117], [12.377, 4.888, 6.517], [1.283, 11.891, 9.22], [1.233, 12.162, 13.059], [6.516, 2.514, 0.76], [13.759, 6.96, 14.569], [13.14, 2.469, 10.187], [1.127, 6.309, 1.152], [2.435, 8.468, 11.43], [4.805, 11.24, 13.184], [8.835, 7.108, 10.05], [14.142, 11.707, 14.65], [4.569, 5.284, 3.234], [1.58, 0.53, 4.664], [12.258, 10.031, 11.772], [8.003, 4.811, 5.853], [2.087, 2.938, 14.145], [0.686, 14.841, 12.566], [0.618, 3.591, 1.577], [9.802, 1.914, 7.825], [3.096, 14.661, 6.852], [4.775, 5.782, 9.217], [10.778, 2.136, 11.926], [9.231, 11.167, 2.517], [13.807, 3.808, 4.268], [9.2, 14.032, 5.626], [2.168, 2.276, 9.571], [10.984, 5.427, 9.614], [0.688, 6.291, 8.292], [1.116, 9.341, 14.778], [15.06, 2.576, 7.66], [11.802, 2.707, 0.778], [0.66, 11.68, 3.191], [12.199, 11.138, 4.451], [6.607, 0.828, 5.143], [12.151, 9.307, 9.058], [13.382, 12.305, 9.741], [5.651, 6.689, 11.888], [0.553, 9.323, 6.614], [0.999, 15.06, 1.237]]}}, "structure_relaxed_by_dft": {"cubic_cell_side_angstrom": 15.212, "positions_angstrom": {"Se": [[10.35, 2.239, 4.025], [11.147, 12.833, 14.431], [6.831, 14.61, 8.547], [4.824, 14.557, 14.865], [7.321, 14.661, 12.207], [9.062, 15.06, 1.306], [6.557, 8.378, 7.073], [4.446, 12.989, 3.137], [3.699, 9.13, 4.556], [7.446, 3.725, 10.462], [4.068, 14.068, 11.102], [7.18, 8.218, 3.297], [9.851, 8.061, 5.61], [3.374, 9.136, 8.172], [6.247, 11.899, 5.99], [10.661, 5.8, 2.797]], "Si": [[5.377, 13.798, 5.085], [2.202, 13.545, 3.198], [5.169, 0.085, 12.71], [7.529, 5.599, 11.795], [7.682, 7.386, 5.368], [7.853, 12.998, 7.235], [2.66, 7.194, 9.271], [3.443, 0.857, 0.684], [10.844, 0.97, 2.19], [10.56, 13.288, 1.342], [11.688, 3.773, 2.931], [6.231, 13.565, 10.496], [10.255, 5.858, 5.06], [4.396, 8.026, 6.436], [4.93, 7.821, 3.16], [9.676, 3.79, 9.952], [11.925, 1.21, 8.658]], "Te": [[5.116, 5.025, 0.539], [4.216, 8.317, 0.801], [12.425, 14.275, 2.757], [8.125, 9.934, 13.739], [8.771, 5.113, 13.937], [3.757, 5.587, 6.334], [13.094, 8.741, 5.854], [13.529, 15.037, 13.596], [11.612, 12.404, 7.075], [10.799, 14.578, 9.891], [10.628, 8.878, 0.412], [13.266, 9.299, 1.522], [4.198, 1.989, 7.497], [6.946, 7.077, 15.005], [0.894, 12.015, 6.364], [9.324, 11.243, 8.304], [1.908, 5.778, 12.721], [11.274, 7.534, 13.247], [13.435, 0.531, 6.76], [4.621, 2.512, 12.435], [14.38, 7.447, 3.243], [13.866, 6.561, 9.629], [3.346, 11.1, 0.072], [15.175, 14.182, 9.83], [7.383, 11.63, 0.651], [14.591, 4.663, 12.936], [4.583, 1.826, 2.722], [6.423, 11.094, 10.15], [12.237, 4.981, 6.32], [1.448, 11.978, 9.37], [1.37, 12.375, 13.399], [6.644, 2.756, 1.122], [13.635, 6.358, 14.88], [13.204, 2.836, 10.132], [0.863, 6.045, 1.302], [1.747, 8.193, 11.4], [5.537, 10.713, 12.817], [8.406, 7.527, 10.483], [13.872, 12.436, 14.595], [4.311, 5.383, 3.412], [1.878, 0.331, 4.675], [12.975, 9.625, 12.329], [7.952, 4.892, 5.577], [2.516, 2.669, 14.386], [0.76, 0.259, 12.556], [0.67, 3.331, 1.857], [9.687, 2.188, 7.989], [3.482, 14.522, 6.79], [4.614, 5.656, 9.506], [11.021, 2.869, 11.891], [9.382, 11.322, 2.515], [13.911, 3.89, 4.144], [9.347, 14.267, 5.668], [2.034, 2.053, 9.173], [10.575, 6.133, 9.4], [0.794, 6.174, 7.822], [1.054, 9.772, 14.513], [15.18, 2.651, 7.389], [11.871, 2.722, 0.672], [0.683, 11.636, 3.4], [12.273, 11.131, 4.718], [6.991, 0.493, 4.869], [12.963, 9.183, 9.604], [12.897, 12.829, 10.601], [5.293, 6.72, 12.134], [0.58, 9.275, 6.75], [1.259, 14.952, 1.306]]}}, "run_times": ["melt and quench on a learned NEP in LAMMPS, and an anneal on PET-MAD-S 1.6, 6 runs (100 atoms): 1,160 to 1,190 s each on 4 vCPUs (AMD EPYC).", "r²SCAN+rVV10 relaxation in VASP, 6 runs (100 atoms): 835 to 2,710 s each on 16 vCPUs (AMD EPYC, Intel Xeon).", "r²SCAN response to a field in VASP, with no result, 3 runs: 162 to 14,499 s each on 16 vCPUs (AMD EPYC).", "r²SCAN+rVV10 elastic constants in VASP, 6 runs (100 atoms): 964 to 1,635 s each on 16 vCPUs (AMD EPYC, Intel Xeon).", "HSE06 levels in VASP, 4 runs (100 atoms): 161 to 298 s each on 16 vCPUs (AMD EPYC, Intel Xeon).", "r²SCAN optical spectrum in VASP, 4 runs (100 atoms): 694 to 1,515 s each on 16 vCPUs (AMD EPYC, Intel Xeon).", "r²SCAN response to a field in VASP (100 atoms): 3,883 s on 16 vCPUs (AMD EPYC).", "r²SCAN+rVV10 force constants in VASP (100 atoms): 752 s on 16 vCPUs (AMD EPYC)."]}